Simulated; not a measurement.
{"material": "amorphous Si₅₂Y₂₁Mg₁₇Al₁₀ oxynitride with 20% N", "nominal_atomic_percent": {"Al": 3.96, "Mg": 6.74, "N": 12.07, "O": 48.29, "Si": 20.61, "Y": 8.32}, "how_its_cells_were_made": "The learned potential PET-MAD-S 1.6 cooled 6 melts of about 100 atoms (starting temperature 3900 to 4300 K) at 85 to 94 K/ps, with its pressure corrected to DFT's, to 45% of their starting temperature, and then to 300 K in a few ps. VASP, in r²SCAN+rVV10 without spin, then relaxed each glass's atoms and volume at 0 K. Springs kept the hot anions from pairing. So fast a quench leaves more disorder than a real glass has, and the composition may really crystallise or unmix.", "cell": "Number 5 of 6. One cell's values scatter about the glass's.", "atoms_in_the_cell": {"Al": 3, "Mg": 7, "N": 12, "O": 49, "Si": 21, "Y": 9}, "structure": {"method": "A learned potential's quench, last relaxed in r²SCAN+rVV10 by our DFT code.", "cubic_cell_side_angstrom": 10.671, "positions_angstrom": {"Al": [[4.44, 0.19, 3.62], [8.03, 6.99, 1.07], [1.43, 9.0, 3.72]], "Mg": [[9.3, 2.61, 8.16], [3.12, 1.98, 0.91], [9.8, 6.84, 6.35], [0.14, 2.87, 0.16], [7.41, 0.28, 7.82], [9.21, 0.22, 2.69], [0.18, 3.42, 5.72]], "N": [[8.2, 5.85, 5.51], [9.73, 6.6, 8.47], [1.15, 2.13, 1.92], [10.17, 0.3, 0.7], [10.47, 0.91, 8.53], [6.62, 3.29, 0.78], [7.72, 5.66, 10.48], [8.39, 9.45, 3.95], [8.85, 3.06, 6.19], [5.39, 4.39, 9.08], [6.48, 7.24, 3.78], [9.9, 1.91, 4.02]], "O": [[0.63, 3.21, 7.71], [9.96, 8.81, 6.13], [3.78, 3.66, 1.62], [0.55, 10.22, 2.9], [4.17, 4.48, 4.74], [9.6, 7.5, 0.38], [6.01, 7.06, 7.42], [8.93, 2.63, 10.09], [7.77, 1.19, 1.65], [4.29, 0.65, 10.03], [1.62, 7.54, 8.08], [3.34, 5.37, 7.48], [8.05, 0.14, 9.65], [2.19, 0.89, 7.52], [2.29, 10.63, 0.91], [9.41, 3.32, 1.74], [2.04, 3.3, 5.28], [4.22, 2.8, 6.89], [4.47, 10.21, 5.39], [6.75, 4.68, 3.63], [4.44, 9.05, 0.68], [10.14, 9.24, 9.21], [5.18, 5.68, 0.74], [5.85, 9.7, 8.41], [2.84, 6.16, 1.91], [7.25, 8.49, 1.56], [6.24, 1.85, 7.99], [10.46, 4.82, 10.17], [2.71, 9.37, 9.34], [1.83, 9.22, 5.44], [0.48, 4.43, 3.27], [8.42, 4.46, 8.15], [8.62, 0.5, 6.06], [3.75, 7.37, 4.87], [8.73, 6.28, 2.6], [4.69, 1.03, 2.03], [1.83, 2.32, 9.86], [4.14, 1.86, 4.38], [7.07, 1.84, 4.35], [0.56, 5.5, 6.11], [6.38, 4.19, 6.59], [7.72, 8.17, 9.23], [2.96, 5.09, 10.11], [4.13, 7.11, 9.23], [5.76, 9.7, 3.07], [3.64, 8.8, 7.11], [3.19, 9.39, 3.41], [0.99, 7.33, 3.43], [7.51, 9.09, 6.71]], "Si": [[7.07, 8.75, 3.24], [3.44, 10.07, 10.62], [3.63, 5.09, 0.97], [5.59, 3.3, 7.72], [1.23, 1.85, 8.44], [3.09, 8.05, 8.43], [8.03, 4.47, 6.49], [7.67, 5.96, 3.86], [6.31, 4.68, 10.59], [3.45, 8.92, 5.41], [9.66, 0.12, 9.82], [0.88, 0.48, 1.58], [8.15, 2.6, 0.86], [9.03, 5.33, 9.43], [4.08, 5.49, 8.9], [8.63, 9.58, 5.59], [10.61, 2.89, 2.86], [6.69, 8.37, 7.97], [8.52, 1.89, 5.01], [9.33, 7.88, 9.45], [3.61, 3.05, 5.33]], "Y": [[6.24, 10.63, 0.64], [0.19, 6.11, 1.85], [1.15, 5.35, 8.26], [0.83, 9.7, 7.45], [2.08, 5.54, 4.57], [5.74, 2.9, 2.92], [5.5, 6.09, 5.59], [4.34, 0.45, 7.63], [4.47, 7.77, 2.46]]}}, "density": {"method": "The volume that VASP's r²SCAN+rVV10 gave after the learned potential's quench.", "known_error": "It was 4% from the measured density (root mean square) in 45 oxide glasses and dense films.", "g_per_cm3": 3.54}, "thermal_conductivity": {"method": "Calculated by the harmonic theory of Allen and Feldman, in r²SCAN+rVV10 without spin, by our plane-wave PAW DFT code. That relaxed the cell's atoms again at its volume, to 0.003 eV/Å, and found its force constants by perturbation theory, at 500 eV and Γ. They were interpolated to 4×4×4 wavevectors, with the long-ranged forces of the Born charges. A mode's diffusivity sums its couplings to the others by the heat flux, and we gave that sum's delta function a Gaussian's standard deviation of 1.4 meV, which is four spacings of the lower half of the modes. The modes have Bose–Einstein statistics, and the structure is frozen at every temperature. Anharmonicity, the long free paths of sound waves, any electrons' heat and a film's interfaces are left out.", "known_error": "It usually reads low, and it failed its check on films. For about 55 bulk oxide glasses at room temperature, it gave a median 0.8 of the measured value, and 0.65 to 1.1 for eight in ten. About a quarter of those were measured as diffusivities, which we multiplied by our own heat capacities. For 19 oxide and nitride films the median was 0.8 too, but that range was 0.5 to 1.6, and it predicted the changes between one laboratory's films no better than assuming none. In–Zn and In–Ga–Zn oxides read 0.45 to 0.75, and no oxide of Hf or Zr could be checked. Other temperatures are nearly unchecked, and the cold values can be much lower still, as Si₃N₄'s was at 100 K.", "at_300_k_w_per_m_k": 0.974, "along_x_y_and_z_at_300_k_w_per_m_k": [0.906, 1.0, 1.02], "by_temperature_w_per_m_k": {"100 K": 0.448, "150 K": 0.653, "200 K": 0.797, "250 K": 0.9, "300 K": 0.974, "400 K": 1.07, "500 K": 1.13, "600 K": 1.17}}, "dielectric_response": {"method": "Perturbation theory in r²SCAN+rVV10 by our DFT code, on a shifted 2×2×2 mesh, with the ions' part from the harmonic modes at Γ. One soft mode can dominate that part in a cell.", "known_error": "These weren't themselves checked against measurements. In 356 oxide cells both constants were a median 2% above those of a method in VASP, whose static constant erred by about 25% against measured oxides. That one was 1.6 to 1.8 times too high for five of nine films with much La or Zr, and only 0.4 to 0.6 of the four highest measured constants, those of Nb₂O₅, SrTa₂O₆, LaLuO₃ and a bismuth borate.", "electronic_dielectric_constant": 3.19, "static_dielectric_constant": 10.8, "mean_born_charges_e": {"Al": 2.87, "Mg": 2.05, "N": -2.24, "O": -1.97, "Si": 3.19, "Y": 3.71}}, "run_times": ["r²SCAN+rVV10 relaxation, perturbation theory with a field and Allen–Feldman sums in our DFT code (101 atoms): 383 s on 16 vCPUs (AMD EPYC)."]}